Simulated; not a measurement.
{"formula": "CaMnSiO4(OH)", "space_group": "P2_12_12_1", "property": "a calculation that gave no result", "of": {"calculation": "magnetocrystalline anisotropy", "settings": {"functional": "r2SCAN", "self-consistent": false}}, "method": {"name": "magnetocrystalline anisotropy, for the crystal as relaxed in r²SCAN+U (U = 1.7 eV on Mn)", "program": "dft"}, "notes": ["The remaining notes are on the crystal's structure and ground state.", "In our tests on oxides, the gap in r²SCAN with a U missed measured ones by 0.5 eV on average, and was about as often too wide as too narrow.", "r²SCAN+U can choose the wrong magnetic order, or give one to a crystal that really has none."], "structure": {"cell": {"a": 5.856, "b": 7.237, "c": 8.714}, "sites": [["Ca", "4a", 0.0203, 0.1224, 0.3222], ["Mn", "4a", 0.2468, 0.2567, 0.9966], ["H", "4a", 0.0259, 0.9277, 0.9757], ["Si", "4a", 0.0114, 0.6315, 0.8185], ["O", "4a", 0.0024, 0.1071, 0.0591], ["O", "4a", 0.0096, 0.9566, 0.5643], ["O", "4a", 0.0793, 0.7992, 0.9408], ["O", "4a", 0.2271, 0.1599, 0.7751], ["O", "4a", 0.2382, 0.6236, 0.7092]], "relaxed_in": "r²SCAN+U (U = 1.7 eV on Mn)", "starting_structure": "a measured one from the Crystallography Open Database"}, "ground_state": {"method": "r²SCAN+U", "program": "dft", "energy_above_hull_meV_per_atom": 0, "magnetic_order": "ferromagnetic"}, "notes_on_the_results": {"notes": ["The anisotropy is not settled, since the spins' response to spin–orbit coupling comes out unstable. An unstable response may be the method's fault, or the calculated collinear order may be no minimum.", "The remaining notes are on the crystal's structure and ground state.", "The gap depends on the magnetic order: on the k-points of the final runs in r²SCAN+U, an order with opposed spins at +1.3 meV per Mn has a gap about 0.3 eV wider than the given order's."]}, "run_times": {"this_calculation": ["r²SCAN single point with force-theorem magnetic anisotropy, stopped by an error, 3 runs (36 atoms, 36 k-points, spin-polarised): 96 s to 2.6 min each on 16 vCPUs (AMD EPYC), summing to 5.9 min."]}}